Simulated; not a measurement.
{"formula": "Cu2BeSiS4", "space_group": "I-42m", "property": "refractive index and optical absorption", "method": {"name": "r²SCAN by independent particles, moved to HSE06's gap, without excitons, local fields, phonons or spin–orbit coupling", "program": "dft", "known_error": "In our tests on 54 crystals with direct gaps over 1.2 eV, it missed the refractive index measured below the gap by 3% on average, while Abbe numbers were about a quarter too high, and absorption near the edge was often only half the measured."}, "notes": ["The onsets share the error of HSE06's gap. In our tests on 80 compounds of Cu or Ag, HSE06 missed the measured gap by 0.35 eV on average, and was usually too narrow.", "The remaining notes are on the crystal's structure and ground state.", "r²SCAN puts Cu's and Ag's filled d levels too high, so such a compound's gap is typically 0.6 to 1.1 eV too narrow, and can close."], "caution": "The crystal's structure or ground state is in some doubt; see the notes after the results.", "values": {"refractive_index_at_long_wavelengths": 2.49, "electronic_permittivity": 6.18, "refractive_index_at_589_nm": 2.61, "refractive_index_at_589_nm_by_polarisation": {"across c": 2.56, "along c": 2.7}, "birefringence_at_long_wavelengths": 0.114, "birefringence_at_589_nm": 0.138, "abbe_number": 15, "onset_of_direct_absorption_at_1_per_μm_eV": 2.91, "onset_above_band_gap_eV": 0.2, "onset_of_direct_absorption_at_10_per_μm_eV": 4.0, "direct_absorption_at_589_nm_per_μm": 0, "efficiency_of_an_ideal_solar_cell_0.5_μm_thick_by_direct_absorption_percent": 5.1}, "structure": {"cell": {"a": 5.006, "c": 10.598}, "sites": [["Cu", "4d", 0, 0.5, 0.25], ["Be", "2a", 0, 0, 0], ["Si", "2b", 0, 0, 0.5], ["S", "8i", 0.2493, 0.2493, 0.1158]], "relaxed_in": "r²SCAN", "starting_structure": "a calculated one, made by putting other elements into a structure from the Materials Project or the Crystallography Open Database and relaxing it with the learned potential PET-OMat"}, "ground_state": {"method": "r²SCAN", "program": "dft", "energy_above_hull_meV_per_atom": 35, "magnetic_order": "none"}, "notes_on_the_results": {"notes": ["Every transition is moved up by 0.84 eV, which makes the least direct gap 2.84 eV, as in HSE06. The band gap in HSE06 is 2.71 eV, and without phonons nothing is absorbed between the two.", "The transition across r²SCAN's least direct gap, at Γ, is allowed: its Kane energy 2|p|²/m is 1.23 eV, as a mean over polarisations (1.8 across c and 0.00 along c). That is summed over the 2 transitions within about 0.03 eV of the lowest.", "Some polarisation reaches 1 per μm at 2.89 eV, and at 3.26 eV all of them do, a spread of 0.38 eV. By axis, it is first reached at 2.89 eV across c and 3.26 eV along c.", "Up to 10 eV, the mean ε₂, smoothed, has peaks of 8.2 at 5.0 eV, 7.6 at 6.7 eV, 9.6 at 7.8 eV and 8.1 at 9.4 eV.", "Sunlight (AM1.5G) offers 3.9 mA/cm² above the band gap of 2.71 eV, of which a film 500 nm thick on a mirror, with no reflection at its front, absorbs 2.3 by direct transitions. With only the radiative loss of a perfect absorber with that gap, a film's efficiency would be 5.1%.", "The remaining notes are on the crystal's structure and ground state.", "The crystal lies 35 meV per atom above another structure of this formula, one from our own calculations in space group I-4."]}, "run_times": {"this_property": ["HSE06 single point with band energies (8 atoms, 75 k-points, bands at 4 k-points): 21 s on 16 vCPUs (AMD EPYC).", "r²SCAN single point with independent-particle optics, 2 runs (8 atoms, 128 k-points): 10 s (1 k-point for the optics, 13 empty bands) and 65 s (28 empty bands) on 4 vCPUs (AMD EPYC).", "Together these used 11 vCPU-minutes."]}}